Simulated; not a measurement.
{"formula": "YWO4", "space_group": "Cmmm", "property": "Raman spectrum", "method": {"name": "harmonic modes at Γ, from force constants by displacements in r²SCAN+U", "program": "The DFT code, with our own scripts for the modes and their symmetries", "known_error": "In our tests on 11 magnets with a gap, ten of them with a U, half of 62 measured Raman lines were met within 1.2%, and nine in ten within 3.8%."}, "notes": ["Only a few kinds of bond are examined in naming a mode's motion, so it may also stretch others.", "Scattering by magnons is left out.", "Wavevectors q are in the reciprocal axes of the conventional cell.", "The values leave out spin–orbit coupling.", "The remaining notes are on the crystal's structure and ground state.", "The gap in r²SCAN+U may be too narrow, but a U on Mo or W can also open a gap in a crystal that is really a metal.", "The magnetic orders were compared without spin–orbit coupling, which is strong on W, and can change which is lowest.", "r²SCAN+U can choose the wrong magnetic order, or give one to a crystal that really has none.", "A U can give moments to a compound with one d electron that really has none, as it does the metal SrVO₃, and VO₂, whose ions really pair."], "caution": "The crystal's structure or ground state is in some doubt; see the notes after the results.", "values": {"lines_allowed_by_symmetry": 6, "strongest_line_cm-1": null, "strongest_line_percent_of_area": null, "strongest_line_efficiency_1e-9_per_cm_per_sr": null, "total_efficiency_1e-9_per_cm_per_sr": null, "lines": [{"frequency_cm-1": 105, "symmetry": "B1g", "kinetic_energy_and_motion": "O 100%"}, {"frequency_cm-1": 381, "symmetry": "B1g", "kinetic_energy_and_motion": "O 100%"}, {"frequency_cm-1": 455, "symmetry": "B2g", "kinetic_energy_and_motion": "O 100%"}, {"frequency_cm-1": 485, "symmetry": "B3g", "kinetic_energy_and_motion": "O 100%; stretches W–O"}, {"frequency_cm-1": 614, "symmetry": "Ag", "kinetic_energy_and_motion": "O 100%; stretches W–O"}, {"frequency_cm-1": 828, "symmetry": "Ag", "kinetic_energy_and_motion": "O 100%; stretches W–O"}], "optical_modes_by_where_symmetry_allows_them": {"Raman": "2Ag + 2B1g + B2g + B3g", "infrared": "3B1u + 3B2u + 3B3u"}}, "structure": {"cell": {"a": 6.79, "b": 6.983, "c": 3.308}, "sites": [["Y", "2a", 0, 0, 0], ["W", "2c", 0.5, 0, 0.5], ["O", "4h", 0.2215, 0, 0.5], ["O", "4i", 0, 0.3241, 0]], "relaxed_in": "r²SCAN+U (U = 3 eV on W)", "starting_structure": "a calculated one from the Alexandria database"}, "ground_state": {"method": "r²SCAN+U", "program": "dft", "energy_above_hull_meV_per_atom": 74, "magnetic_order": "antiferromagnetic"}, "notes_on_the_results": {"notes": ["The lines' areas aren't calculated. The DFT code gives a magnet's only in a GGA, and in PBEsol without a U this one has no gap, or almost none.", "Its harmonic spectrum, by frozen waves in a larger cell than the primitive one, has a mode of 46i cm⁻¹ at q = (0, 0, 1/2), so the crystal may distort at 0 K, and all of this is for the undistorted structure.", "The remaining notes are on the crystal's structure and ground state.", "Another structure of this formula, one built by analogy in space group P2/c, lies 70 meV per atom below the crystal.", "A U works against bonds between atoms of Mo or W, and favours moments in their place. In this crystal, atoms of Mo or W have moments, and their polyhedra share edges or faces. Not all such neighbours really bond. But if these do, their moments, their couplings and the gap may be false, and a form with shorter bonds may be more stable. An oxide may also seem much more stable than it is: of 36 with such moments, the U lowered the energy above the hull in 28, and by over 100 meV per atom in 11."]}, "run_times": {"this_property": ["r²SCAN+U finite-difference Γ-point phonons with their ground state (24 atoms, 60 k-points, spin-polarised): 16 min on 16 vCPUs (AMD EPYC).", "PBEsol single point (24 atoms, 36 k-points, spin-polarised): 13 s on 4 vCPUs (AMD EPYC).", "Together these used 4.3 vCPU-hours."]}}